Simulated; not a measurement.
{"property": "binding energies and charge levels of a defect pair", "host": "rock-salt MgO", "formula": "MgO", "space_group": "Fm-3m", "defect": "Al on a site of Mg next to B on a site of Mg", "symbol": "Al_Mg–B_Mg", "method": "The defects' values and the gaps are calculated by DFT, and not measured. The main ones are the hybrid HSE06's, with PBE0's and r²SCAN's beside them where those were obtained. The program is the DFT code, a plane-wave PAW code, at 420 eV, with one mean-value k-point in each supercell. In every functional the cell is held at r²SCAN's lattice, and the host's sites and the distances between them are r²SCAN's. At each charge r²SCAN relaxed many starts in the small cell (sites, bonds made or broken, spins and random moves), and the best of those in the main cell. HSE06 then relaxed the best few at the charges that might be stable, with further starts where a carrier might settle on one atom. PBE0, whose gap is wider, relaxed HSE06's lowest states again. Charged cells have Kumagai and Oba's correction (Phys. Rev. B 89, 195205), by our own code, with the static permittivity. Band edges are the perfect crystal's in the same functional, a hybrid's from a coarse mesh plus r²SCAN's change to a fine one, and they aren't shifted to the measured gap. As a check of the size, r²SCAN's lowest structures were relaxed again in the large cell. There is no spin–orbit coupling, dispersion term or vibrational energy. Each run's spin is collinear and fixed. Open shells with no net spin were tried only on dangling bonds in a covalent crystal, or where some moments had turned over by themselves. Holes on separate anions were mostly tried only with parallel spins, so their net spin is undecided.", "known_error": "Against 60 measured levels of pairs, most of them in Si and none a deep one in an oxide, this method's HSE06 missed by 0.09 eV on average and by at most 0.42, so close levels or spins may be in the wrong order, and 14 of the 60 came out metastable or at or beyond a band's edge. Against 18 measured binding energies HSE06 missed by 0.21 eV on average and by at most 0.74, nearly always binding too strongly. Other functionals' values weren't checked against measurements. Levels in wide-gap oxides and nitrides are probably less sure, since they move with the share of exact exchange. The large cell moved about 95% of r²SCAN's levels and bindings by 0.09 eV or less, though it tends to move a layered host's further. Searching 61 defects again, with three times the random moves, found a lower state in HSE06 for 5 of them, by 0.2 to 0.5 eV, and at 7 of 183 stable charges.", "definitions": "The two parts are nearest neighbours of their kinds of site, except where an atom has left its site and joins them, and an interstitial lies beside its partner or on an atom beside it. A binding energy is the separate parts' energy less the pair's, so it's positive where they attract. At a fixed charge the parts share it in the cheapest way that their counted states allow, which may leave a hole (h⁺) or an electron (e⁻) to the crystal. At a given Fermi level each has its own stable charge, and electrons come and go at that level. A neutral defect is the lowest of its neutral state and its charged ones with their carriers given to the crystal, at the band's edge or self-trapped. Each charge has the lowest sites, shape and spin that were found for it, so a level may join states on unlike sites. Levels are thermodynamic. Stable charges, structures and unlabelled values are HSE06's. A level at or just beyond an edge is of a localised state, and may lie inside the real gap, above all where HSE06's is too narrow. Another functional's values are for the same charges, from its own valence band, and may lie outside its own gap. They're left out where no such state was obtained in it, or its lowest isn't counted. A state isn't counted if a carrier has over 30% of its weight spread on the far half of the atoms, so shallow, hydrogen-like levels are missing, and such a donor or acceptor shows as charged across the gap. Nor is one in which the host breaks down at an extreme charge, by joining its anions with more holes than the parts bring or by further atoms leaving their sites, though most that have a milder charge's shape do count, as do most pairs with v_O at +2. Such states weren't searched in full. A state's energy is its cell's less the perfect cell's, with its electrons exchanged at the valence band's top and no reservoir for its atoms. Its nearest atoms are in Å from its middle. An atom's moment is the spin in its share of the cell, which can be a neighbour's dangling bond's. A small v is a vacancy.", "notes_with_values_in_HSE06_unless_they_name_another_method": ["Some of these results are doubtful; see the notes after them."], "band_gap_eV": {"HSE06": 6.54, "PBE0": 7.28, "r2SCAN": 5.68}, "binding_energies": {"at_fixed_charge": [{"reaction": "Al_Mg(+1) + B_Mg(+1) → Al_Mg–B_Mg(+2)", "binding_eV": {"HSE06": -0.01, "PBE0": -0.01, "r2SCAN": 0.0, "r2SCAN_in_the_large_cell": -0.01}}, {"reaction": "Al_Mg(+1) + B_Mg(0) → Al_Mg–B_Mg(+1)", "binding_eV": {"HSE06": 0.24, "PBE0": 0.25, "r2SCAN": 0.26, "r2SCAN_in_the_large_cell": 0.27}}, {"reaction": "Al_Mg(+1) + B_Mg(-2) → Al_Mg–B_Mg(-1)", "binding_eV": {"HSE06": 1.47, "PBE0": 1.47, "r2SCAN": 1.51, "r2SCAN_in_the_large_cell": 1.48}}, {"reaction": "Al_Mg(+1) + B_Mg(-2) + 2 e⁻ → Al_Mg–B_Mg(-3)", "binding_eV": {"HSE06": 1.91}}], "by_fermi_level_in_HSE06": [{"fermi_level": "the valence band's top", "reaction": "Al_Mg(+1) + B_Mg(+1) → Al_Mg–B_Mg(+2)", "binding_eV": {"HSE06": -0.01}}, {"fermi_level": "mid-gap", "reaction": "Al_Mg(+1) + B_Mg(+1) → Al_Mg–B_Mg(+2)", "binding_eV": {"HSE06": -0.01}}, {"fermi_level": "the conduction band's bottom", "reaction": "Al_Mg(+1) + B_Mg(-2) + 2 e⁻ → Al_Mg–B_Mg(-3)", "binding_eV": {"HSE06": 1.91}}], "between_neutral_defects_in_HSE06": {"binding_eV": {"HSE06": 1.02}, "with_their_carriers_in_the_crystal": ["Al_Mg(+1)"]}}, "stable_charges_in_HSE06": [2, 1, -1, -3], "charge_transition_levels": [{"transition": "(+2/+1)", "above_valence_band_eV": {"HSE06": 5.43, "PBE0": 5.81, "r2SCAN": 4.48, "r2SCAN_in_the_large_cell": 4.47}, "below_conduction_band_in_HSE06_eV": 1.11}, {"transition": "(+1/-1)", "above_valence_band_eV": {"HSE06": 5.76, "PBE0": 6.14, "r2SCAN": 4.99, "r2SCAN_in_the_large_cell": 4.99}, "below_conduction_band_in_HSE06_eV": 0.79}, {"transition": "(-1/-3)", "above_valence_band_eV": {"HSE06": 6.32, "PBE0": 6.71, "r2SCAN": 5.6, "r2SCAN_in_the_large_cell": 5.56}, "below_conduction_band_in_HSE06_eV": 0.22}], "levels_of_metastable_charges_between": [{"transition": "(+1/0)", "above_valence_band_eV": {"HSE06": 5.76, "PBE0": 6.16, "r2SCAN": 5.17, "r2SCAN_in_the_large_cell": 5.19}, "below_conduction_band_in_HSE06_eV": 0.78}, {"transition": "(0/-1)", "above_valence_band_eV": {"HSE06": 5.75, "PBE0": 6.12, "r2SCAN": 4.82, "r2SCAN_in_the_large_cell": 4.79}, "below_conduction_band_in_HSE06_eV": 0.79}, {"transition": "(-1/-2)", "above_valence_band_eV": {"HSE06": 6.35, "PBE0": 6.74, "r2SCAN": 5.57, "r2SCAN_in_the_large_cell": 5.53}, "below_conduction_band_in_HSE06_eV": 0.19}, {"transition": "(-2/-3)", "above_valence_band_eV": {"HSE06": 6.29, "PBE0": 6.68, "r2SCAN": 5.63, "r2SCAN_in_the_large_cell": 5.59}, "below_conduction_band_in_HSE06_eV": 0.25}], "parts_alone": {"Al_Mg": {"stable_charges_in_HSE06": [1], "charge_transition_levels": []}, "B_Mg": {"stable_charges_in_HSE06": [1, 0, -1, -2], "charge_transition_levels": [{"transition": "(+1/0)", "above_valence_band_eV": {"HSE06": 5.69, "PBE0": 6.07, "r2SCAN": 4.74, "r2SCAN_in_the_large_cell": 4.74}, "below_conduction_band_in_HSE06_eV": 0.85}, {"transition": "(0/-1)", "above_valence_band_eV": {"HSE06": 6.22, "PBE0": 6.6, "r2SCAN": 5.43, "r2SCAN_in_the_large_cell": 5.42}, "below_conduction_band_in_HSE06_eV": 0.32}, {"transition": "(-1/-2)", "above_valence_band_eV": {"HSE06": 6.52, "PBE0": 6.91, "r2SCAN": 5.8, "r2SCAN_in_the_large_cell": 5.76}, "below_conduction_band_in_HSE06_eV": 0.02}]}}, "states": [{"method": "HSE06", "charge": 2, "stable_for_fermi_levels_eV": [0.0, 5.43], "net_spin_μB": 0, "structure": "One B lies 0.91 Å from a 6-fold site of Mg, with 3 O at 1.40 Å and 3 Mg at 2.43 to 2.44 Å. One Al lies on a 6-fold site of Mg, with 6 O at 1.92 to 2.05 Å. Those two atoms are 3.69 Å apart.", "energy_eV": {"HSE06": 3150.61}, "of_which_Kumagai_Oba_correction_eV": 0.489, "nearest_atoms": ["B -1.29 -1.29 -0.27", "Al 1.29 1.29 0.27", "O -2.53 -0.84 0.18", "O -0.83 -2.53 0.18", "O -0.84 -0.84 -1.52", "O -0.62 1.45 0.26", "O 1.44 -0.62 0.26", "O 1.34 1.34 2.23", "O 1.31 1.32 -1.71", "O 1.35 3.33 0.26", "O 3.34 1.35 0.26", "Mg -2.97 -0.75 -1.94", "Mg -0.75 -2.98 -1.94", "Mg -2.97 -2.97 0.28", "O -2.86 -2.86 -1.83", "O -0.76 -0.76 2.50", "Mg -0.76 1.28 2.33", "Mg 1.38 -0.77 -1.78", "Mg 1.28 -0.76 2.33", "Mg -0.77 1.38 -1.78"]}, {"method": "HSE06", "charge": 1, "stable_for_fermi_levels_eV": [5.43, 5.76], "net_spin_μB": 1, "structure": "One Al lies on a 6-fold site of Mg, with 6 O at 1.91 to 2.07 Å. One B lies 0.70 Å from a 6-fold site of Mg, with 3 O at 1.53 Å and 3 Mg at 2.53 Å. Those two atoms are 3.50 Å apart. Its largest moments, in μB, are 0.66 on B.", "energy_eV": {"HSE06": 3156.044}, "of_which_Kumagai_Oba_correction_eV": 0.075, "nearest_atoms": ["Al -0.21 1.23 1.23", "B 0.21 -1.23 -1.23", "O -0.09 -2.70 -0.92", "O -0.09 -0.93 -2.69", "O 1.68 -0.93 -0.93", "O -0.20 1.45 -0.67", "O -0.20 -0.67 1.45", "O -2.17 1.28 1.28", "O 1.77 1.26 1.26", "O -0.20 3.29 1.31", "O -0.19 1.30 3.30", "Mg 1.97 -0.84 -2.99", "Mg 1.97 -3.00 -0.84", "Mg -0.19 -3.00 -2.99", "O -2.50 -0.82 -0.82", "Mg 1.83 -0.83 1.29", "Mg 1.83 1.29 -0.83", "Mg -2.26 1.21 -0.82", "Mg -2.26 -0.82 1.21"], "next_state_found": {"method": "HSE06", "higher_by_eV": {"HSE06": 0.29}, "net_spin_μB": 1, "structure": "One Al lies on a 6-fold site of Mg, with 6 O at 1.87 to 2.20 Å. One B lies 0.67 Å from a 6-fold site of Mg, with 3 O at 1.52 to 1.56 Å and 2 Mg at 2.53 to 2.54 Å. Those two atoms are 3.05 Å apart. Its largest moments, in μB, are 0.66 on B."}}, {"method": "HSE06", "charge": 0, "stable_for_fermi_levels_eV": null, "net_spin_μB": 0, "structure": "One B lies 0.81 Å from a 6-fold site of Mg, with 3 O at 1.57 to 1.58 Å, 1 Al at 1.98 Å and 3 Mg at 2.47 to 2.53 Å. One Al lies between the sites, with 3 O at 1.75 to 1.94 Å, 1 B at 1.98 Å and 2 Mg at 2.49 Å. A 6-fold site of Mg is empty, 3.62 Å from the B and 1.91 Å from the Al. Those two atoms are 1.98 Å apart.", "energy_eV": {"HSE06": 3161.808}, "of_which_Kumagai_Oba_correction_eV": 0}, {"method": "HSE06", "charge": -1, "stable_for_fermi_levels_eV": [5.76, 6.32], "net_spin_μB": 1, "structure": "One B lies 0.53 Å from a 6-fold site of O, with 1 O at 1.29 Å, 1 Al at 2.00 Å and 3 Mg at 2.16 to 2.55 Å. One Al lies on a 6-fold site of Mg, with 5 O at 1.84 to 2.12 Å and 1 B at 2.00 Å. A 6-fold site of Mg is empty, 1.80 Å from the B and 3.05 Å from the Al. Those two atoms are 2.00 Å apart. Of the host's other atoms, these have drawn apart: Mg–O from 2.10 to 2.87 Å. Its largest moments, in μB, are 0.52 on B, 0.12 on O and 0.11 on Mg.", "energy_eV": {"HSE06": 3167.554}, "of_which_Kumagai_Oba_correction_eV": 0.238, "nearest_atoms": ["B 0.51 0.13 0.54", "Al 0.73 -0.04 -1.44", "O 1.13 -0.56 1.44", "O 0.87 -0.08 -3.27", "O -1.19 -0.08 -1.47", "O 0.85 2.04 -1.36", "O 0.86 -2.15 -1.28", "O 2.84 -0.08 -1.23", "Mg 0.77 2.24 0.91", "O -3.45 -0.08 0.88", "O -1.21 -2.34 0.88", "O -1.22 -0.08 3.17", "O -1.28 2.25 0.89", "Mg 0.83 -2.37 0.90", "Mg 3.02 -0.11 0.93", "Mg 0.80 -0.06 3.22", "Mg -1.30 -0.08 -3.41", "Mg -1.23 1.99 -1.15", "Mg -3.26 -2.11 0.89", "Mg -3.26 -0.08 2.92", "Mg -1.23 1.96 2.92", "Mg 0.85 2.09 -3.37", "Mg -1.23 -2.14 -1.16", "Mg -3.28 -0.08 -1.16", "Mg -3.28 1.97 0.89", "Mg -1.20 -2.13 2.94"], "next_state_found": {"method": "HSE06", "higher_by_eV": {"HSE06": 0.5}, "net_spin_μB": 1, "structure": "One Al lies on a 6-fold site of Mg, with 6 O at 1.76 to 2.17 Å. One B lies 0.53 Å from a 6-fold site of O, with 1 O at 1.31 Å and 3 Mg at 2.10 to 2.45 Å. A 6-fold site of Mg is empty, 3.13 Å from the Al and 1.71 Å from the B. Those two atoms are 2.68 Å apart. Of the host's other atoms, these have drawn apart: Mg–O from 2.10 to 2.86 Å and Mg–O from 2.10 to 3.08 Å. Its largest moments, in μB, are 0.56 on B and 0.11 on O."}}, {"method": "HSE06", "charge": -2, "stable_for_fermi_levels_eV": null, "net_spin_μB": 2, "structure": "One Al lies 0.66 Å from a 6-fold site of Mg, with 3 O at 1.80 to 1.86 Å and 1 B at 1.97 Å. One B lies 0.47 Å from a 6-fold site of O, with 1 O at 1.35 Å, 1 Al at 1.97 Å and 4 Mg at 2.17 to 2.42 Å. A 6-fold site of Mg is empty, 2.35 Å from the Al and 3.44 Å from the B. Those two atoms are 1.97 Å apart. Of the host's other atoms, these have drawn apart: Mg–O from 2.10 to 2.89 Å and O–Mg from 2.10 to 2.91 Å. Its largest moments, in μB, are 0.98 on B, 0.25 on O, 0.14 on Al, 0.14 on Mg and 0.13 on Mg.", "energy_eV": {"HSE06": 3173.901}, "of_which_Kumagai_Oba_correction_eV": 0.793}, {"method": "HSE06", "charge": -3, "stable_for_fermi_levels_eV": [6.32, 6.54], "net_spin_μB": 1, "structure": "One O lies between the sites, with 1 B at 1.43 Å, 4 Mg at 1.86 to 2.18 Å and 2 O at 2.34 to 2.36 Å. One Al lies 0.53 Å from a 6-fold site of Mg, with 3 O at 1.84 to 1.91 Å and 1 B at 2.03 Å. One B lies on a 6-fold site of O, with 1 O at 1.43 Å, 1 Al at 2.03 Å and 5 Mg at 2.14 to 2.35 Å. A 6-fold site of Mg is empty, 4.05 Å from the O, 2.46 Å from the Al and 3.52 Å from the B. Its largest moments, in μB, are 0.48 on B, 0.13 on O and 0.11 on Mg.", "energy_eV": {"HSE06": 3180.195}, "of_which_Kumagai_Oba_correction_eV": 1.725, "nearest_atoms": ["O 0.05 -1.58 -1.12", "Al -0.46 1.20 -0.09", "B -0.88 -0.75 -0.42", "O -0.93 1.26 1.69", "Mg 1.44 -0.75 -0.20", "O 1.35 1.25 -0.57", "O -0.76 3.06 -0.43", "Mg -0.88 -3.10 -0.43", "Mg -0.81 -0.92 -2.72", "Mg -3.01 -0.96 -0.41", "Mg -0.80 -0.96 1.73", "Mg 1.21 -2.90 -2.40", "O 3.53 1.11 1.63", "O 1.28 1.12 3.87", "O 1.29 3.38 1.63", "O 1.35 -1.14 1.72", "O 1.47 -0.88 -2.86", "O 1.46 -3.32 -0.38", "O -0.88 -3.18 -2.71", "O -3.07 1.18 -0.44", "O -0.78 1.16 -2.76", "Mg -0.77 3.27 1.70", "Mg 1.36 3.26 -0.42", "Mg 3.31 1.12 3.66", "Mg 3.33 3.16 1.63", "Mg 1.29 3.17 3.67"], "next_state_found": {"method": "HSE06", "higher_by_eV": {"HSE06": 0.25}, "net_spin_μB": 1, "structure": "One O lies between the sites, with 1 B at 1.42 Å, 4 Mg at 1.88 to 2.18 Å and 3 O at 2.35 to 2.37 Å. One Al lies 0.32 Å from a 6-fold site of Mg, with 4 O at 1.85 to 2.38 Å and 1 B at 2.02 Å. One B lies on a 6-fold site of O, with 1 O at 1.42 Å, 1 Al at 2.02 Å and 5 Mg at 2.14 to 2.35 Å. A 6-fold site of Mg is empty, 5.67 Å from the O, 2.70 Å from the Al and 4.49 Å from the B. Its largest moments, in μB, are 0.50 on B and 0.13 on O."}}], "search": {"charges_tried": [-4, -3, -2, -1, 0, 1, 2], "r2SCAN_relaxations_in_the_small_cell": 452, "r2SCAN_relaxations_in_the_main_cell": 57, "HSE06_relaxations": 22}, "host_crystal": {"lattice": "relaxed in r²SCAN", "primitive_cell_Å": ["2.1022 -2.1022 0.0000", "-2.1022 0.0000 -2.1022", "2.1022 2.1022 0.0000"], "atoms_Å": ["Mg 0.0000 0.0000 0.0000", "O 2.1022 0.0000 0.0000"], "static_permittivity_in_r2SCAN_xx_yy_zz": [9.8, 9.8, 9.8], "supercells": {"small": {"atoms": 78, "nearest_image_Å": 9.9}, "main": {"atoms": 160, "nearest_image_Å": 12.6, "matrix": [[1, 4, 5], [-1, -2, 3], [3, -2, -1]], "k_point": [0.23, -0.23, -0.25]}, "large": {"atoms": 350, "nearest_image_Å": 16}}}, "notes_on_the_results": {"notes_with_values_in_HSE06_unless_they_name_another_method": ["Al_Mg–B_Mg(-1) has rearranged so that the B lies 0.53 Å from a site of O, so its binding and levels aren't those of a plain pair on nearest sites.", "Al_Mg–B_Mg(-3) is metastable: in r²SCAN the same atoms are 0.17 eV lower as another defect, which isn't counted and wasn't itself searched. There: One O lies between the sites, with 1 B at 1.46 Å, 1 Al at 1.75 Å, 3 Mg at 2.05 to 2.10 Å and 3 O at 2.27 to 2.56 Å. One Al lies 0.69 Å from a 6-fold site of Mg, with 4 O at 1.75 to 2.02 Å and 1 B at 2.11 Å. One B lies on a 6-fold site of O, with 1 O at 1.46 Å, 1 Al at 2.11 Å and 5 Mg at 2.14 to 2.24 Å. A 6-fold site of Mg is empty, 3.89 Å from the O, 2.28 Å from the Al and 3.51 Å from the B. Its largest moments, in μB, are 0.49 on B and 0.15 on O.", "Al_Mg–B_Mg(-3) has rearranged so that the B lies 0.25 Å from a site of O, so its binding and levels aren't those of a plain pair on nearest sites.", "Al_Mg–B_Mg(-3) has more of the host's atoms off their sites than at +2, so its further carriers may be held by the rearranged host as much as by the defect.", "Al_Mg–B_Mg(-3) has more electrons than such parts usually hold, near the conduction band, so some may be the host's own.", "In r²SCAN, at some Fermi levels, the atoms of Al_Mg–B_Mg are lower as another defect of charge -3, which isn't counted. There: One O lies between the sites, with 1 B at 1.46 Å, 1 Al at 1.75 Å, 3 Mg at 2.05 to 2.10 Å and 3 O at 2.27 to 2.56 Å. One Al lies 0.69 Å from a 6-fold site of Mg, with 4 O at 1.75 to 2.02 Å and 1 B at 2.11 Å. One B lies on a 6-fold site of O, with 1 O at 1.46 Å, 1 Al at 2.11 Å and 5 Mg at 2.14 to 2.24 Å. A 6-fold site of Mg is empty, 3.89 Å from the O, 2.28 Å from the Al and 3.51 Å from the B. Its largest moments, in μB, are 0.49 on B and 0.15 on O.", "B_Mg(-2) has more electrons than such parts usually hold, near the conduction band, so some may be the host's own."]}, "run_times": ["search of many r²SCAN relaxations, four at a time, in the small cell, 11 runs (78 atoms): 590 to 2,320 s each on 16 vCPUs (AMD EPYC, Intel Xeon).", "r²SCAN relaxation, in the main cell, 59 runs: 43 to 277 s each on 8 vCPUs (AMD EPYC, Intel Xeon).", "HSE06 band edges, in the primitive cell (2 atoms): 10 s on 32 vCPUs (AMD EPYC).", "r²SCAN band edges, in the primitive cell, 2 runs (2 atoms): 6 to 21 s each on 32 vCPUs (AMD EPYC).", "HSE06 relaxation, in the main cell, 23 runs: 5 to 16 s each on one H100.", "r²SCAN relaxation, in the large cell, 7 runs: 6 to 10 s each on one H100.", "PBE0 relaxation, in the main cell, 7 runs: 5 to 9 s each on one H100.", "PBE0 band edges, in the primitive cell (2 atoms): 7 s on 32 vCPUs (AMD EPYC)."]}